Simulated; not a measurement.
{"formula": "FeSi4P4", "space_group": "P1", "property": "surface energy and band edges", "of": {"face": "(1 1 -1)", "terminations": ["P, with 2 P at 0.20 Å, P at 0.39 Å and Fe at 0.63 Å beneath it as cut", "Si, with 2 Si at 0.31 Å beneath it as cut"]}, "method": {"name": "r²SCAN on a slab", "program": "dft"}, "notes": ["The cut breaks 6.0 Si–P (2.25 to 2.32 Å), 2.0 Fe–P (2.32 Å) and 2.0 Fe–Si (2.28 Å) bonds per nm², for the two new faces together.", "The slab's two sides differ, so its energy and stress are their means, and any pair of numbers is in the order of the terminations.", "The slab is bare and stoichiometric. A learned potential (PET-OMat) chose its cut.", "The remaining notes are on the crystal's structure and ground state.", "The gap in r²SCAN is typically 20 to 30% too narrow, by our tests."], "caution": "Some of these results are doubtful; see the notes after them.", "structure": {"cell": {"a": 4.873, "b": 5.545, "c": 6.06, "alpha": 85.34, "beta": 68.37, "gamma": 70.39}, "sites": [["Fe", "1a", 0, 0, 0], ["Si", "1a", 0.2385, 0.3382, 0.431], ["Si", "1a", 0.3458, 0.5999, 0.8853], ["Si", "1a", 0.681, 0.7771, 0.2165], ["Si", "1a", 0.8473, 0.9715, 0.6973], ["P", "1a", 0.1568, 0.0112, 0.3092], ["P", "1a", 0.3296, 0.2194, 0.7686], ["P", "1a", 0.6341, 0.3998, 0.1177], ["P", "1a", 0.7637, 0.6423, 0.5646]], "relaxed_in": "r²SCAN", "starting_structure": "a calculated one from the Materials Project", "slab": {"atoms": 54, "thickness_A": 17.3, "surface_cell": {"a": 6.03, "b": 8.54, "gamma": 74.8}}}, "values": {"mean_surface_energy_J_per_m2": null, "ionisation_energy_eV": null, "electron_affinity_eV": null}, "ground_state": {"method": "r²SCAN", "program": "dft", "energy_above_hull_meV_per_atom": 0, "magnetic_order": "none"}, "notes_on_the_results": {"notes": ["As cut, the slab has an electric field inside, from a polar cut or from charge that passes between its sides, and it wasn't relaxed. Another termination of this face needn't have one. Such a field tilts a slab's levels, and makes its energy depend on its thickness. So its figures are unreliable, and none is given as a value."], "on_the_method": {"known_error": "None applies, since it gives no value."}}, "run_times": {"this_property": ["The learned potential PET-OMat, first guess at the structure, which DFT may not use (9 atoms): 8 s on 4 vCPUs (AMD EPYC).", "The learned potential PET-OMat, screening and relaxations of candidate slabs, 4 runs (at most 128 atoms): from 67 s (1 face) to 7.2 min (16 faces) on 16 vCPUs (AMD EPYC), summing to 11 min.", "r²SCAN single point, 29 runs: from 14 s (27 atoms, 20 k-points, cell with vacuum) to 4.6 min (90 atoms, 49 k-points, cell with vacuum) on 16 vCPUs (AMD EPYC), summing to 38 min.", "r²SCAN single point, 8 runs: from 11 s (9 atoms, 100 k-points) to 24 s (27 atoms, 9 k-points, cell with vacuum) on 4 vCPUs, summing to 2.3 min.", "r²SCAN relaxation in a fixed cell, 11 runs (cell with vacuum): from 15 s (27 atoms, 9 k-points, 6 steps) to 3.2 min (72 atoms, 32 k-points, 7 steps) on 16 vCPUs (AMD EPYC), summing to 11 min.", "HSE06 single point with band energies (9 atoms, 120 k-points, bands at 8 k-points): 27 s on 16 vCPUs (AMD EPYC).", "r²SCAN single point with band energies, 2 runs (9 atoms, bands at 1 k-point): 12 s (60 k-points) and 19 s (120 k-points) on 4 vCPUs (Intel Xeon).", "r²SCAN single point with band energies (45 atoms, 30 k-points, bands at 29 k-points, cell with vacuum): 57 s on 16 vCPUs (AMD EPYC).", "HSE06 single point, 4 runs (cell with vacuum): from 4.3 min (27 atoms, 9 k-points) to 44 min (54 atoms, 10 k-points) on 16 vCPUs (AMD EPYC), summing to 77 min.", "Together these used 37 vCPU-hours.", "These runs were for 6 cuts of its faces together."]}}